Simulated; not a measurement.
{"formula": "Rb2AuBr2Cl2", "space_group": "P-1", "property": "relaxed structure and formation energy", "method": {"name": "r²SCAN+rVV10", "program": "dft"}, "notes": ["The values with spin–orbit coupling rest on a further run, with no atom moved and the spins started along c. All the others leave it out.", "The hull is built from a list of measured and predicted phases of these elements, in the same method. Most of those were relaxed by a learned potential and then loosely by DFT, which in a few left the potential's cell as it was.", "In our tests the cohesive energies of 22 transition metals missed by 0.4 eV per atom on average, and a compound carries its elements' errors in proportion.", "The formation energy is relative to bcc Rb, fcc Au, solid Br₂ and Cl₂ molecules.", "Our list of phases has no other structure of this formula, so none was compared.", "Its gap is called direct or indirect in the zone of the magnetic cell, which is twice as large as the crystal's primitive cell and folds its bands.", "Without a U, the gap in r²SCAN+rVV10 of a compound with moments on an open d shell can be several times too narrow.", "r²SCAN+rVV10 can choose the wrong magnetic order, or give one to a crystal that really has none."], "structure": {"cell": {"a": 5.495, "b": 6.665, "c": 7.034, "alpha": 115.13, "beta": 98.27, "gamma": 91.19}, "sites": [["Rb", "2i", 0.2493, 0.6513, 0.3665], ["Au", "1a", 0, 0, 0], ["Br", "2i", 0.2939, 0.6857, 0.8999], ["Cl", "2i", 0.1953, 0.1446, 0.3699]], "relaxed_in": "r²SCAN+rVV10", "before_relaxation": {"source": "a calculated one from the Alexandria database", "space_group": "P-1", "cell": {"a": 5.997, "b": 6.903, "c": 7.133, "alpha": 115.86, "beta": 100.99, "gamma": 90.08}, "sites": [["Rb", "2i", 0.2378, 0.6744, 0.3908], ["Au", "1a", 0, 0, 0], ["Br", "2i", 0.2592, 0.6811, 0.9074], ["Cl", "2i", 0.2052, 0.161, 0.375]]}}, "values": {"formation_energy_eV_per_atom": -1.35, "energy_above_hull_meV_per_atom": 59, "cohesive_energy_eV_per_atom": 2.93, "band_gap_eV": 0.71, "gap_is_direct": false, "least_direct_gap_eV": 0.75, "density_g_per_cm3": 4.32, "volume_Å3_per_atom": 32.84, "magnetic_order": "antiferromagnetic", "kind_of_order_is_decided_in_this_method": true, "net_moment_μB_per_formula_unit": 0.0, "formation_energy_with_spin_orbit_eV_per_atom": -1.346, "band_gap_with_spin_orbit_eV": 0.7, "dimensions_of_bonding": 3, "is_polar": false, "nearest_neighbours_Å": {"Au–Cl": 2.42, "Au–Br": 2.59, "Rb–Cl": 3.25}, "neighbours": {"Rb": "4 Cl at 3.25 to 3.39 Å and 4 Br at 3.43 to 3.63 Å [distorted RbCl₄Br₄ cube]", "Au": "2 Cl at 2.42 Å and 2 Br at 2.59 Å [AuCl₂Br₂ square]", "Br": "1 Au at 2.59 Å and 4 Rb at 3.43 to 3.63 Å", "Cl": "1 Au at 2.42 Å and 4 Rb at 3.25 to 3.39 Å"}, "lowest_mixture_of_other_formulas": [{"formula": "RbAuBr2Cl", "space_group": "I4/mmm", "share_of_atoms": 0.714, "formation_energy_eV_per_atom": -1.06, "structure_is_from": "OQMD"}, {"formula": "RbCl", "space_group": "Pm-3m", "share_of_atoms": 0.286, "formation_energy_eV_per_atom": -2.282, "structure_is_from": "the Materials Project"}], "energy_above_that_mixture_meV_per_atom": 59}, "notes_on_the_results": {"notes": ["DFT reaches this structure both by itself and after a learned potential has taken the relaxation's first steps. No distortion of lower symmetry was looked for, except any that an order of spins or orbitals brings, so the crystal may be unstable against one.", "The RbCl in the mixture lies 5 meV per atom below its usual form, which is in space group Fm-3m (COD 9009736)."], "on_the_method": {"known_error": "On compounds with a large volume per atom in our tests, it missed measured formation enthalpies by 0.06 eV per atom and volumes by 1.7% on average. Its competing phases and elements may have used any of our builds. Put on one zero, their energies agreed within 0.13 meV per atom in nine of ten, but about one magnetic run in fifty ended in another state."}}, "run_times": {"relaxation_and_ground_state": ["The learned potential PET-MAD, first guess at the structure, which DFT may not use (7 atoms): 10 s on 4 vCPUs (AMD EPYC).", "r²SCAN+rVV10 single point, 5 runs (7 atoms): from 9 s (60 k-points, light settings) to 25 s (36 k-points, spin-polarised) on 4 vCPUs (Intel Xeon), summing to 72 s.", "r²SCAN+rVV10 single point, 23 runs (spin-polarised): from 6 s (7 atoms, 64 k-points, light settings) to 31 s (7 atoms, 288 k-points) on 16 vCPUs (Intel Xeon), summing to 5.1 min.", "r²SCAN+rVV10 relaxation, 3 runs (7 atoms, spin-polarised): from 14 s (36 k-points, 2 steps) to 21 s (96 k-points, 6 steps) on 16 vCPUs (Intel Xeon), summing to 52 s.", "r²SCAN+rVV10 single point with band energies, 3 runs (14 atoms, spin-polarised): from 17 s (36 k-points, bands at 14 k-points) to 63 s (90 k-points, bands at 130 k-points) on 16 vCPUs, summing to 2.0 min.", "r²SCAN+rVV10+SOC single point with band energies (14 atoms, 36 k-points, bands at 14 k-points): 75 s on 16 vCPUs (Intel Xeon).", "Together these used 2.5 vCPU-hours."]}}